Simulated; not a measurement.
{"formula": "C4H8AgN3S", "space_group": "P2_1/m", "property": "orbital make-up of the electronic states", "method": {"name": "r²SCAN+rVV10, with Löwdin's projections of the states", "program": "our DFT code", "known_error": "In our tests on 61 crystals, our DFT code and VASP agreed within 0.05 eV on a centre and 1 point on a share nine times in ten, but another choice of orbitals often changes a share by 10 to 60% of itself, and typically moves a centre by 0.1 eV, or by 0.3 for an early metal's d and 0.7 for a metal's p."}, "notes": ["Our DFT code projects the states on free atoms' orbitals, made orthogonal by Löwdin's method, and our own script averages over energy, so counts and shares are approximate.", "A shell's centre is the mean energy of the middle 80% of its filled states, over all its element's atoms, and its marks are the means around their 10% and 90% points. Its count includes its share of the bonds, so a formally empty shell has one too.", "What a shell has below the lowest energy that is counted, as in the 2s bands of N, O and F, is left out, so its count can be short.", "Energies are from the valence-band top, and states are counted down to −12 eV. A shell may have gaps between its marks, so its centre is a mean and needn't be a level. Weight in a distant band can pull a mark far out, and the centre too.", "The shares of the highest filled and the lowest empty state are means over any states that are degenerate with them. Those within 0.3 eV can differ, since a flatter band nearby can outweigh that state.", "The rest of the states lies in shells that aren't named, such as most elements' outer s, or in no orbital, as between the atoms. Most metals' empty p shells aren't projected on, so their neighbours' counts and shares take in part of that weight.", "The remaining notes are on the crystal's structure and ground state.", "r²SCAN+rVV10 puts Cu's and Ag's filled d levels too high, so such a compound's gap is typically 0.6 to 1.1 eV too narrow, and can close."], "values": {"filled_shells": {"Ag 4d": {"electrons_per_atom": 9.8, "centre_eV": -2.51, "lower_mark_eV": -4.4, "upper_mark_eV": -0.8}, "C 2p": {"electrons_per_atom": 2.7, "centre_eV": -5.15, "lower_mark_eV": -7.9, "upper_mark_eV": -2.9}, "N 2p": {"electrons_per_atom": 3.5, "centre_eV": -4.82, "lower_mark_eV": -9.3, "upper_mark_eV": -1.0}, "H 1s": {"electrons_per_atom": 0.6, "centre_eV": -5.74, "lower_mark_eV": -9.5, "upper_mark_eV": -3.0}, "S 3p": {"electrons_per_atom": 4.4, "centre_eV": -1.83, "lower_mark_eV": -5.4, "upper_mark_eV": -0.1}}, "shares_within_0.3_eV_of_the_valence_band_top_percent": {"S 3p": 48, "Ag 4d": 25, "N 2p": 11, "C 2p": 6, "H 1s": 1, "the rest": 9}, "shares_within_0.3_eV_of_the_conduction_band_bottom_percent": {"C 2p": 41, "N 2p": 27, "H 1s": 5, "S 3p": 3, "Ag 4d": 1, "the rest": 22}, "shares_of_the_highest_filled_state_percent": {"S 3p": 47, "Ag 4d": 21, "N 2p": 14, "C 2p": 7, "H 1s": 2, "the rest": 9}, "shares_of_the_lowest_empty_state_percent": {"C 2p": 41, "N 2p": 26, "H 1s": 6, "S 3p": 2, "the rest": 24}}, "structure": {"cell": {"a": 6.942, "b": 14.713, "c": 7.06, "beta": 88.99}, "sites": [["Ag", "2e", 0.1018, 0.25, 0.4536], ["Ag", "2e", 0.379, 0.25, 0.128], ["C", "2e", 0.3017, 0.25, 0.6651], ["C", "2e", 0.8411, 0.25, 0.3166], ["C", "4f", 0.1932, 0.6082, 0.1703], ["C", "4f", 0.2574, 0.008, 0.6846], ["C", "4f", 0.4074, 0.0227, 0.226], ["N", "2e", 0.4157, 0.25, 0.7847], ["N", "2e", 0.6973, 0.25, 0.2338], ["N", "4f", 0.3755, 0.5666, 0.2168], ["N", "4f", 0.4189, 0.5513, 0.7227], ["H", "4f", 0.0966, 0.6118, 0.2944], ["H", "4f", 0.1221, 0.5702, 0.0591], ["H", "4f", 0.1346, 0.5345, 0.6495], ["H", "4f", 0.2229, 0.6767, 0.1205], ["H", "4f", 0.2189, 0.0487, 0.8093], ["H", "4f", 0.2888, 0.0537, 0.5658], ["H", "4f", 0.3956, 0.6192, 0.7254], ["H", "4f", 0.485, 0.6103, 0.2423], ["S", "4f", 0.2263, 0.0988, 0.1779]], "relaxed_in": "r²SCAN+rVV10", "starting_structure": "a measured one from the Crystallography Open Database"}, "ground_state": {"method": "r²SCAN+rVV10", "program": "our DFT code", "energy_above_hull_meV_per_atom": 180, "magnetic_order": "none"}, "notes_on_the_results": {"notes": ["The remaining notes are on the crystal's structure and ground state.", "Its volume ends 7% smaller than in the measured structure from which it began. The calculation leaves out thermal and zero-point expansion."]}, "run_times": {"this_property": ["Our DFT code, r²SCAN+rVV10 single point with density of states (68 atoms, 48 k-points, 256-point k-mesh for the density of states): 2.4 min on 16 vCPUs (AMD EPYC)."]}}